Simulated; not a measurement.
{"formula": "LiErS2", "space_group": "R-3m", "property": "orbital make-up of the electronic states", "method": {"name": "r²SCAN, with Löwdin's projections of the states", "program": "our DFT code", "known_error": "In our tests on 61 crystals, our DFT code and VASP agreed within 0.05 eV on a centre and 1 point on a share nine times in ten, but another choice of orbitals often changes a share by 10 to 60% of itself, and typically moves a centre by 0.1 eV, or by 0.3 for an early metal's d and 0.7 for a metal's p."}, "notes": ["Our DFT code projects the states on free atoms' orbitals, made orthogonal by Löwdin's method, and our own script averages over energy, so counts and shares are approximate.", "A shell's centre is the mean energy of the middle 80% of its filled states, over all its element's atoms, and its marks are the means around their 10% and 90% points. Its count includes its share of the bonds, so a formally empty shell has one too.", "Energies are from the valence-band top, and states are counted down to −17 eV. A shell may have gaps between its marks, so its centre is a mean and needn't be a level. Weight in a distant band can pull a mark far out, and the centre too.", "The shares of the highest filled and the lowest empty state are means over any states that are degenerate with them. Those within 0.3 eV can differ, since a flatter band nearby can outweigh that state.", "The rest of the states lies in shells that aren't named, such as most elements' outer s, or in no orbital, as between the atoms. Most metals' empty p shells aren't projected on, so their neighbours' counts and shares take in part of that weight.", "The d shell of Er is wide enough to take in part of the neighbours' states, so its weight in the filled states can be too high.", "The remaining notes are on the crystal's structure and ground state.", "Er is calculated as trivalent, with its 4f electrons held in the core, so their moment and levels are left out. Its PAW file is pslibrary's, regenerated with an added f projector that was set by agreement with VASP.", "The gap in r²SCAN is usually too narrow, but the 4f levels that are left out, above all Pr's and Tb's, can really lie inside a wide gap, and make the real one narrower still."], "caution": "The crystal's structure or ground state is in some doubt; see the notes after the results.", "structure": {"cell": {"a": 3.865, "c": 18.463}, "sites": [["Li", "3a", 0, 0, 0], ["Er", "3b", 0, 0, 0.5], ["S", "6c", 0, 0, 0.2493]], "relaxed_in": "r²SCAN", "starting_structure": "a calculated one from the Materials Project"}, "values": {"filled_shells": {"Er 5d": {"electrons_per_atom": 1.8, "centre_eV": null, "lower_mark_eV": null, "upper_mark_eV": -1.2}, "S 3p": {"electrons_per_atom": 4.9, "centre_eV": -1.84, "lower_mark_eV": -3.2, "upper_mark_eV": -0.7}}, "shares_within_0.3_eV_of_the_valence_band_top_percent": {"S 3p": 97, "Er 5d": 2, "the rest": 2}, "shares_within_0.3_eV_of_the_conduction_band_bottom_percent": {"Er 5d": 79, "S 3p": 10, "the rest": 10}, "shares_of_the_highest_filled_state_percent": {"S 3p": 98, "the rest": 2}, "shares_of_the_lowest_empty_state_percent": {"Er 5d": 81, "S 3p": 8, "the rest": 10}}, "ground_state": {"method": "r²SCAN", "program": "our DFT code", "energy_above_hull_meV_per_atom": 0, "magnetic_order_without_4f_moments": "none"}, "notes_on_the_results": {"notes": ["Part of Er 5d lies far down, among the s bands, which pull its lower mark down to −11.5 eV, and can pull its centre too, which comes out at −3.38 eV, so neither is given as a value.", "The remaining notes are on the crystal's structure and ground state.", "Only estimates put some other structures of this formula higher, so one may still be lower. They rest partly on a stored DFT result in VASP's r²SCAN, shifted by a fit to the scale of our DFT code's r²SCAN, and partly on a structure that a learned potential relaxed, and DFT didn't."]}, "run_times": {"this_property": ["Our DFT code, r²SCAN single point with density of states (4 atoms, 8×8×8 k-mesh, 17×17×17 k-mesh for the density of states): 18 s on 4 vCPUs (AMD EPYC)."]}}